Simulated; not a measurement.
{"formula": "Cu3SnF8", "space_group": "C222", "property": "relaxed structure and formation energy", "method": {"name": "r²SCAN+U (U = 3 eV on Cu)", "program": "dft", "known_error": "On oxides, oxysalts and halides of mono- and divalent Cu in our tests, each left out of the fit of its elements' energies, it missed measured formation enthalpies by 0.02 eV per atom on average. Its competing phases and elements may have used any of our builds. Put on one zero, their energies agreed within 0.13 meV per atom in nine of ten, but about one magnetic run in fifty ended in another state."}, "notes": ["A learned potential took the relaxation's first steps, and DFT finished it. No distortion of lower symmetry was looked for, except any that an order of spins or orbitals brings, so the crystal may be unstable against one.", "The values with spin–orbit coupling rest on a further run, with no atom moved and the spins started along c. All the others leave it out.", "The hull is built from a list of measured and predicted phases of these elements, in the same method. Most of those were relaxed by a learned potential and then loosely by DFT, which in a few left the potential's cell as it was.", "The energies of the metals with a U, and of O₂, F₂ and Cl₂, each have a shift that is fitted to measured formation enthalpies.", "The states at the Fermi level are averaged over about 0.1 eV.", "A label such as Cu1 counts that element's sites, in the structure's order.", "The formation energy is relative to Cu's fitted energy, grey Sn and F₂'s fitted energy.", "Our list of phases has no other structure of this formula, so none was compared.", "r²SCAN+U can choose the wrong magnetic order, or give one to a crystal that really has none."], "caution": "Some of these results are doubtful; see the notes after them.", "values": {"formation_energy_eV_per_atom": -1.935, "energy_above_hull_meV_per_atom": 142, "band_gap_eV": 0.0, "states_at_fermi_level_per_eV_per_atom": 0.33, "unenhanced_sommerfeld_coefficient_mJ_per_K2_per_mol_of_atoms": 0.77, "density_g_per_cm3": 4.35, "volume_Å3_per_atom": 14.66, "magnetic_order": "ferromagnetic", "kind_of_order_is_decided_in_this_method": true, "net_moment_μB_per_formula_unit": 1.0, "formation_energy_with_spin_orbit_eV_per_atom": -1.932, "band_gap_with_spin_orbit_eV": 0.0, "states_at_fermi_level_with_spin_orbit_per_eV_per_atom": 0.33, "dimensions_of_bonding": 3, "is_polar": false, "nearest_neighbours_Å": {"Cu–F": 1.88, "Sn–F": 1.98}, "neighbours": {"Cu1": "6 F (2 at 1.88 and 4 at 2.18 Å, the nearest two 180° apart) [CuF₆ octahedron, uneven bonds, angles 75 to 105°]", "Cu2": "6 F (2 at 2.08, 2 at 2.29 and 2 at 2.43 Å)", "Sn": "6 F (4 at 1.98 and 2 at 1.99 Å) [SnF₆ octahedron, angles 85 to 95°]", "F1": "3 Cu (1 at 1.88 and 2 at 2.08 Å)", "F2": "1 Sn at 1.99 Å and 2 Cu at 2.29 Å", "F3": "1 Sn at 1.98 Å and 2 Cu at 2.18 and 2.43 Å"}, "shortest_distances_of_other_pairs_Å": {"Cu–Sn": 3.19, "Cu–Cu": 3.21}, "lowest_mixture_of_other_formulas": [{"formula": "CuSnF6", "space_group": "P-1", "share_of_atoms": 0.667, "formation_energy_eV_per_atom": -2.41, "structure_is_from": "the Materials Project"}, {"formula": "CuF2", "space_group": "P2_1/c", "share_of_atoms": 0.25, "formation_energy_eV_per_atom": -1.878, "structure_is_from": "the Materials Project"}, {"formula": "Cu", "share_of_atoms": 0.083}], "energy_above_that_mixture_meV_per_atom": 142}, "structure": {"cell": {"a": 5.45, "b": 10.132, "c": 6.373}, "sites": [["Cu", "2a", 0, 0, 0], ["Cu", "4k", 0.25, 0.25, 0.7751], ["Sn", "2d", 0, 0, 0.5], ["F", "4g", 0, 0.1855, 0], ["F", "4h", 0, 0.1962, 0.5], ["F", "8l", 0.2561, 0.4882, 0.7288]], "relaxed_in": "r²SCAN+U (U = 3 eV on Cu)", "before_relaxation": {"source": "a calculated one from the Alexandria database", "space_group": "C222", "cell": {"a": 5.487, "b": 10.067, "c": 6.509}, "sites": [["Cu", "2a", 0, 0, 0], ["Cu", "4k", 0.25, 0.25, 0.7786], ["Sn", "2d", 0, 0, 0.5], ["F", "4g", 0, 0.1951, 0], ["F", "4h", 0, 0.2023, 0.5], ["F", "8l", 0.2492, 0.4808, 0.7217]]}}, "notes_on_the_results": {"notes": ["Through its 6 F, Cu1 shares edges with 4 Cu and 2 Sn. Through its 6 F, Cu2 shares edges with 2 Cu and 2 Sn, and corners with 4 Cu (Cu–F–Cu 143 to 152°). Through its 6 F, Sn shares edges with 6 Cu.", "The lowest calculated mixture of competing phases rests on the fitted energy of Cu, with which that metal's compounds are usually off by 0.1 eV for each of its atoms, and seldom by over 0.3. Alloys and other metal-rich compounds of Cu are left out in r²SCAN+U, and one of them might lower the mixture.", "Occupations of the d shells' natural orbitals, out of 1 for each spin, with U = 3 eV on Cu: Cu1, majority 1.00 × 4, 0.99 and minority 1.00 × 4, 0.37; Cu2, majority 1.00 × 3, 0.99 × 2 and minority 1.00 × 2, 0.99 × 2, 0.91.", "The electrons with a U may settle in several states, and this is the lowest that a search found in this cell.", "Any gap is under 0.05 eV. Its Fermi level lies about 0.1 eV below a gap of about 0.7 eV, with 1 hole between them for every 12 atoms.", "The crystal comes out as a metal with its U, which suits insulators: a U favours moments, and an order of charges or orbitals that would open a gap can be missed."]}, "run_times": {"relaxation_and_ground_state": ["The learned potential PET-MAD, first guess at the structure, which DFT may not use (12 atoms): 10 s on 4 vCPUs (AMD EPYC).", "r²SCAN+U single point, 9 runs (12 atoms): from 15 s (36 k-points, spin-polarised, light settings) to 42 s (192 k-points, spin-polarised, light settings) on 4 vCPUs (AMD EPYC), summing to 3.8 min.", "r²SCAN+U single point, 15 runs (spin-polarised): from 13 s (12 atoms, 144 k-points, light settings) to 11 min (48 atoms, 256 k-points) on 16 vCPUs, summing to 24 min.", "r²SCAN+U search for the lowest filling of the orbitals, 2 runs (12 atoms, 3×3×3 k-mesh, spin-polarised, light settings): 18 to 28 s each on 4 vCPUs (AMD EPYC).", "r²SCAN+U relaxation, 2 runs (spin-polarised): 62 s (12 atoms, 240 k-points, 11 steps) and 1.9 min (24 atoms, 120 k-points, 5 steps) on 16 vCPUs (AMD EPYC).", "r²SCAN+U single point (24 atoms, 72 k-points, spin-polarised, light settings): 36 s on 16 vCPUs (AMD EPYC).", "r²SCAN+U single point with band energies, 2 runs (12 atoms, 1,024 k-points, spin-polarised): 46 s (bands at 8 k-points) and 62 s (bands at 209 k-points) on 16 vCPUs (AMD EPYC).", "r²SCAN+U single point with density of states (12 atoms, 135 k-points, 1,080-point k-mesh for the density of states, spin-polarised): 29 s on 16 vCPUs (AMD EPYC).", "r²SCAN+U+SOC single point with density of states (12 atoms, 135 k-points, 1,080-point k-mesh for the density of states): 82 s on 16 vCPUs (AMD EPYC).", "Together these used 8.6 vCPU-hours."]}}